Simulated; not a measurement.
{"formula": "MnAg2Au", "space_group": "I-4m2", "property": "plasma frequency and Fermi velocity", "method": {"name": "r²SCAN", "program": "The DFT code and BoltzTraP2 26.3.1", "known_error": "In our tests on 28 metals, its plasma frequencies missed the measured ones by 13% in the median and were mostly too high, most of all in the magnets Fe and FeSn, at 1.7 and 2.6 times the measured."}, "notes": ["BoltzTraP2 interpolated the bands from 1150 irreducible k-points. The sums over the Fermi surface are at 300 K, without spin–orbit coupling, averaged over magnetic domains. The plasma frequency is Drude's, unscreened. All electrons are taken to have one mean free path λ, which isn't calculated. Correlations that make electrons heavier are left out.", "These are the figures of the magnetic order that is given, and can change much with that order.", "The remaining notes are on the crystal's structure and ground state.", "r²SCAN can give a metal moments that are too large, or that the real one lacks, and can choose the wrong order."], "caution": "The crystal's structure or ground state is in some doubt; see the notes after the results.", "values": {"plasma_frequency_eV": 5.87, "rms_fermi_velocity_1e5_m_per_s": 8.22, "resistivity_times_mean_free_path_1e-16_ohm_m2": 12.1, "lowest_plasma_frequency_eV": 5.77, "highest_plasma_frequency_eV": 6.07, "resistivity_times_mean_free_path_along_best_axis_1e-16_ohm_m2": 11.4, "resistivity_times_mean_free_path_along_worst_axis_1e-16_ohm_m2": 12.4}, "structure": {"cell": {"a": 4.149, "c": 7.87}, "sites": [["Mn", "2a", 0, 0, 0], ["Ag", "2b", 0, 0, 0.5], ["Ag", "2c", 0, 0.5, 0.25], ["Au", "2d", 0, 0.5, 0.75]], "relaxed_in": "r²SCAN", "starting_structure": "a calculated one from the Alexandria database"}, "ground_state": {"method": "r²SCAN", "program": "dft", "energy_above_hull_meV_per_atom": 77, "magnetic_order": "antiferromagnetic"}, "notes_on_the_results": {"notes": ["The plasma frequency is 5.77 eV in the ab plane and 6.07 along c, with a root mean square of 5.87. On their own k-mesh, these sums have 0.33 states per eV and atom at the Fermi level.", "The resistivity times λ is 12.4 × 10⁻¹⁶ Ω m² in the ab plane and 11.4 along c, with a harmonic mean of 12.1.", "The remaining notes are on the crystal's structure and ground state.", "In its magnetic order, a distortion strains the crystal by up to 0.4%, which is averaged out in the structure that is given."]}, "run_times": {"this_property": ["r²SCAN single point with band energies, 7 runs (8 atoms, 1,728 k-points, spin-polarised): from 61 s (bands at 182 k-points) to 1.9 min (bands at 320 k-points) on 16 vCPUs (Intel Xeon), summing to 11 min.", "BoltzTraP2, band interpolation and Boltzmann transport, 3 runs (8 atoms, 12 bands): from 31 s (466 irreducible k-points) to 35 s (1,150 irreducible k-points) on 4 vCPUs (Intel Xeon), summing to 99 s.", "Together these used 3.0 vCPU-hours."]}}